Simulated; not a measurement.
{"formula": "Y2ScZn2", "space_group": "P4/mbm", "property": "magnetic moments under pressure", "method": {"name": "r²SCAN, from cells of slightly less and more volume with the shape and atoms relaxed, at 0 K", "program": "dft", "known_error": "In our tests of r²SCAN on three strongly magnetic metals, the net moment's fall with pressure was within 12% of the measured one in two of them, but three times too small in YFe₂, and in 29 crystals whose d ln m/d ln V was 1 or more, another meta-GGA found no magnetic order in half, and typically differed by a factor of two in the rest."}, "caution": "The crystal's structure or ground state is in some doubt; see the notes after the results.", "values": {"log_moment_slope_with_log_volume": 1.05, "hydrostatic_bulk_modulus_GPa": 63.1}, "structure": {"cell": {"a": 7.936, "c": 3.777}, "sites": [["Y", "4g", 0.1712, 0.6712, 0], ["Sc", "2b", 0, 0, 0.5], ["Zn", "4h", 0.3737, 0.8737, 0.5]], "relaxed_in": "r²SCAN", "starting_structure": "a calculated one from the Alexandria database"}, "ground_state": {"method": "r²SCAN", "program": "dft", "energy_above_hull_meV_per_atom": 60, "magnetic_order": "antiferromagnetic"}, "notes_on_the_results": {"notes": ["With 2% less and more volume (steps of 0.02 in ln V), and the shape and atoms relaxed, in the same magnetic order, the pressure changes by +1.31 and −1.21 GPa, which is a bulk modulus of 63.1 GPa. Each 1% of volume changes a by 0.30% and c by 0.41%.", "The integral of the spin density's size, which is 0.16 μB per atom, changes by −2.23% when squeezed and by +1.96% when stretched, so d ln m/d ln V is 1.05.", "The remaining notes are on the crystal's structure and ground state.", "Only some starts reach its moments, and DFT often gives such a metal moments that the real one lacks, so this one's may not be real."]}, "run_times": {"this_property": ["r²SCAN relaxation in a fixed cell, 6 runs (20 atoms, 224 k-points, spin-polarised): from 1.8 min (1 step) to 7.8 min (3 steps) on 16 vCPUs, summing to 27 min."]}}